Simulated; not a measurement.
{"formula": "Rb2Ga2As2O", "space_group": "C2/m", "property": "relaxed structure and formation energy", "method": {"name": "r²SCAN+rVV10", "program": "dft"}, "notes": ["A learned potential took the relaxation's first steps, and DFT finished it. No distortion of lower symmetry was looked for, except any that an order of spins or orbitals brings, so the crystal may be unstable against one.", "The hull is built from a list of measured and predicted phases of these elements, in the same method. Most of those were relaxed by a learned potential and then loosely by DFT, which in a few left the potential's cell as it was.", "The formation energy is relative to bcc Rb, α-Ga, grey As and O₂ molecules.", "Our list of phases has no other structure of this formula, so none was compared.", "The gap in r²SCAN+rVV10 is typically 20 to 30% too narrow, by our tests."], "values": {"formation_energy_eV_per_atom": -1.007, "energy_above_hull_meV_per_atom": 2, "cohesive_energy_eV_per_atom": 3.39, "band_gap_eV": 1.34, "gap_is_direct": false, "least_direct_gap_eV": 1.49, "density_g_per_cm3": 4.73, "volume_Å3_per_atom": 23.86, "magnetic_order": "none", "dimensions_of_bonding": 3, "is_polar": false, "nearest_neighbours_Å": {"Ga–O": 1.87, "Ga–As": 2.5, "Rb–O": 3.03}, "neighbours": {"Rb": "2 O at 3.03 Å, 5 As (1 at 3.32, 2 at 3.50 and 2 at 3.65 Å) and 4 Ga (2 at 3.49 and 2 at 3.63 Å) [1 more As at 4.30 Å]", "Ga": "1 O at 1.87 Å and 3 As (2 at 2.50 and 1 at 2.55 Å) [GaOAs₃ tetrahedron, angles 100 to 116°]", "As": "3 Ga (2 at 2.50 and 1 at 2.55 Å) and 5 Rb (1 at 3.32, 2 at 3.50 and 2 at 3.65 Å)", "O": "2 Ga at 1.87 Å (180° apart) and 4 Rb at 3.03 Å"}, "shortest_distances_of_other_pairs_Å": {"Ga–Ga": 3.24, "Rb–Rb": 3.75}, "lowest_mixture_of_other_formulas": [{"formula": "Rb3Ga3As4", "space_group": "Pnna", "share_of_atoms": 0.714, "formation_energy_eV_per_atom": -0.587, "structure_is_by_analogy": true}, {"formula": "RbGaO2", "space_group": "Pbca", "share_of_atoms": 0.286, "formation_energy_eV_per_atom": -2.066, "structure_is_by_analogy": true}], "energy_above_that_mixture_meV_per_atom": 2}, "structure": {"cell": {"a": 12.138, "b": 4.032, "c": 7.93, "beta": 120.6}, "sites": [["Rb", "4i", 0.4442, 0, 0.6814], ["Ga", "4i", 0.1701, 0, 0.058], ["As", "4i", 0.2025, 0, 0.764], ["O", "2a", 0, 0, 0]], "relaxed_in": "r²SCAN+rVV10", "before_relaxation": {"source": "a calculated one from the Alexandria database", "space_group": "C2/m", "cell": {"a": 12.33, "b": 4.106, "c": 8.187, "beta": 120.37}, "sites": [["Rb", "4i", 0.4433, 0, 0.6835], ["Ga", "4i", 0.1699, 0, 0.0564], ["As", "4i", 0.2028, 0, 0.7676], ["O", "2a", 0, 0, 0]]}}, "notes_on_the_results": {"notes": ["Through its 3 As and 1 O, Ga shares edges with 2 Ga, and corners with 3 Ga (Ga–O/As–Ga 108 to 180°). That count leaves out Rb.", "The relaxed crystal is itself among the listed phases, one from Alexandria.", "No moments survive from a start with parallel spins.", "The band gap is indirect, from Γ to a point near k = (1.03, 0, −0.29). The least direct gap lies at a point near k = (1.04, 0, −0.28). Here k is in the reciprocal axes of the conventional cell."], "on_the_method": {"known_error": "On compounds with a large volume per atom in our tests, it missed measured formation enthalpies by 0.06 eV per atom and volumes by 1.7% on average. Its competing phases and elements may have used any of our builds. Put on one zero, their energies agreed within 0.13 meV per atom in nine of ten, but about one magnetic run in fifty ended in another state."}}, "run_times": {"relaxation_and_ground_state": ["The learned potential PET-MAD, first guess at the structure, which DFT may not use (7 atoms): 11 s on 4 vCPUs (AMD EPYC).", "r²SCAN+rVV10 single point, 2 runs (7 atoms): 11 s (240 k-points) and 14 s (60 k-points, spin-polarised) on 4 vCPUs (Intel Xeon).", "r²SCAN+rVV10 relaxation (7 atoms, 60 k-points, 6 steps): 17 s on 4 vCPUs (Intel Xeon).", "r²SCAN+rVV10 single point with band energies, 3 runs (7 atoms, 60 k-points): from 6 s (bands at 27 k-points) to 20 s (bands at 111 k-points) on 4 vCPUs (Intel Xeon), summing to 32 s.", "Together these used 5.7 vCPU-minutes."]}}